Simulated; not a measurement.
{"series": "Exchange of OEt in M(OEt)4 with HF, in the gas", "what_changes": "the central atom, M", "about": "These values are gathered from the members' own records, and the series may have further members that aren't given here. A pair of members is compared in the methods that have both. The methods disagree on it if two put it in opposite orders, each by more than any stated margin, and it's otherwise too close to tell if one is within that margin. Signs are counted likewise. A percentage is null where the mean size is within the margin. Agreement between methods doesn't show that they're right.", "quantities": [{"quantity": "the reaction's enthalpy at 298 K, in kJ/mol", "methods_and_checks": ["Single points, in Gaussian bases, on PBE0-D3(BJ) structures, with shared vibrational and spin–orbit terms. CCSD(T) is in a triple-zeta basis, with MP2's correction to quadruple zeta. A member may never have been made. The check that follows covers only the members that are marked as within it. On 30 measured exchange enthalpies (nearly all the mean, per ligand, of replacing all of a centre's halides, methyls or hydrides with HF or water), ωB97M-V is off by a mean of 5 kJ/mol (11%), and passes the marks that were set beforehand."], "members": [{"member": "Ti(OEt)4", "ωB97M-V": -48.5, "PBE0-D3(BJ)": -45.3, "r²SCAN-D4": -49.0, "ωB97M(2)": -44.8, "CCSD(T)": -37.5}, {"member": "Zr(OEt)4", "ωB97M-V": -48.5, "PBE0-D3(BJ)": -46.2, "r²SCAN-D4": -50.9, "ωB97M(2)": -45.8, "CCSD(T)": -39.4}, {"member": "Hf(OEt)4", "ωB97M-V": -47.9, "PBE0-D3(BJ)": -46.6, "r²SCAN-D4": -50.6, "ωB97M(2)": -44.2, "CCSD(T)": -42.4}, {"member": "Si(OEt)4", "ωB97M-V": -32.9, "PBE0-D3(BJ)": -32.4, "r²SCAN-D4": -37.4, "ωB97M(2)": -33.5, "CCSD(T)": -32.6}, {"member": "Ge(OEt)4", "ωB97M-V": -20.6, "PBE0-D3(BJ)": -20.4, "r²SCAN-D4": -24.9, "ωB97M(2)": -19.4, "CCSD(T)": -13.9}, {"member": "Sn(OEt)4", "ωB97M-V": -28.7, "PBE0-D3(BJ)": -27.6, "r²SCAN-D4": -32.3, "ωB97M(2)": -26.4, "CCSD(T)": -20.3}], "agreement": {"margin": 4.0, "all methods": {"on_each_member's_sign": {"agree": 6, "disagree": 0}, "on_each_pair's_order": {"agree": 12, "disagree": 0, "too_close_to_tell": 3}}, "PBE0-D3(BJ) against ωB97M-V": {"on_each_member's_sign": {"agree": 6, "disagree": 0}, "on_each_pair's_order": {"agree": 12, "disagree": 0, "too_close_to_tell": 3}, "mean_difference": 1.43, "mean_absolute_difference_as_percent_of_the_mean_size": 3.8, "mean_absolute_difference_in_changes_between_members_as_percent_of_their_mean_size": 9.6}, "r²SCAN-D4 against ωB97M-V": {"on_each_member's_sign": {"agree": 6, "disagree": 0}, "on_each_pair's_order": {"agree": 12, "disagree": 0, "too_close_to_tell": 3}, "mean_difference": -3.0, "mean_absolute_difference_as_percent_of_the_mean_size": 7.9, "mean_absolute_difference_in_changes_between_members_as_percent_of_their_mean_size": 12.4}, "ωB97M(2) against ωB97M-V": {"on_each_member's_sign": {"agree": 6, "disagree": 0}, "on_each_pair's_order": {"agree": 12, "disagree": 0, "too_close_to_tell": 3}, "mean_difference": 2.17, "mean_absolute_difference_as_percent_of_the_mean_size": 6.3, "mean_absolute_difference_in_changes_between_members_as_percent_of_their_mean_size": 13.7}, "CCSD(T) against ωB97M-V": {"on_each_member's_sign": {"agree": 6, "disagree": 0}, "on_each_pair's_order": {"agree": 12, "disagree": 0, "too_close_to_tell": 3}, "mean_difference": 6.83, "mean_absolute_difference_as_percent_of_the_mean_size": 18.1, "mean_absolute_difference_in_changes_between_members_as_percent_of_their_mean_size": 30.9}}}, {"quantity": "the saddle point's enthalpy over the separate reactants at 298 K, in kJ/mol", "methods_and_checks": ["Single points, in Gaussian bases, on PBE0-D3(BJ) structures, with shared vibrational and spin–orbit terms. CCSD(T) is in a triple-zeta basis, with MP2's correction to quadruple zeta. A member may never have been made. The check that follows covers only the members that are marked as within it. A check on 9 measured activation energies (of β-hydride elimination from alkyls of B, Al and Ga, and of the decay of SiH4, Si2H6 and GeH4) missed its marks, as only 5 gave a saddle in PBE0. With ωB97M-V added for such saddles, 9 of the same cases give one, and ωB97M-V is off by a mean of 10 kJ/mol (6.3%), and most on Si2H6, whose saddle lies under its products. Its changes between like molecules are 83% off, and too few are clear for a verdict. Any complex of the two reactants isn't calculated here. Where a Lewis acid meets a base such as NH3 or H2O, the barrier from their complex can be higher by 100 kJ/mol or more."], "members": [{"member": "Ti(OEt)4", "note": "The saddle lies below the separate reactants, which first bind to each other.", "ωB97M-V": -30.7, "PBE0-D3(BJ)": -30.0, "r²SCAN-D4": -42.7, "ωB97M(2)": -30.2, "CCSD(T)": -27.4}, {"member": "Zr(OEt)4", "note": "The saddle lies below the separate reactants, which first bind to each other.", "ωB97M-V": -43.6, "PBE0-D3(BJ)": -43.6, "r²SCAN-D4": -53.4, "ωB97M(2)": -40.1, "CCSD(T)": -39.5}, {"member": "Hf(OEt)4", "note": "The saddle lies below the separate reactants, which first bind to each other.", "ωB97M-V": -44.9, "PBE0-D3(BJ)": -44.5, "r²SCAN-D4": -53.3, "ωB97M(2)": -41.8, "CCSD(T)": -40.0}, {"member": "Si(OEt)4", "ωB97M-V": 47.2, "PBE0-D3(BJ)": 48.9, "r²SCAN-D4": 38.0, "ωB97M(2)": 52.0, "CCSD(T)": 57.1}, {"member": "Ge(OEt)4", "ωB97M-V": 20.5, "PBE0-D3(BJ)": 21.1, "r²SCAN-D4": 7.5, "ωB97M(2)": 25.4, "CCSD(T)": 31.9}, {"member": "Sn(OEt)4", "note": "The saddle lies below the separate reactants, which first bind to each other. In enthalpy the saddle lies below the separate products, so parting those takes more than this barrier.", "ωB97M-V": -35.9, "PBE0-D3(BJ)": -36.0, "r²SCAN-D4": -48.4, "ωB97M(2)": -31.0, "CCSD(T)": -27.5}], "agreement": {"margin": 4.0, "all methods": {"on_each_member's_sign": {"agree": 6, "disagree": 0}, "on_each_pair's_order": {"agree": 13, "disagree": 0, "too_close_to_tell": 2}}, "PBE0-D3(BJ) against ωB97M-V": {"on_each_member's_sign": {"agree": 6, "disagree": 0}, "on_each_pair's_order": {"agree": 14, "disagree": 0, "too_close_to_tell": 1}, "mean_difference": 0.55, "mean_absolute_difference_as_percent_of_the_mean_size": 1.6, "mean_absolute_difference_in_changes_between_members_as_percent_of_their_mean_size": 1.7}, "r²SCAN-D4 against ωB97M-V": {"on_each_member's_sign": {"agree": 6, "disagree": 0}, "on_each_pair's_order": {"agree": 14, "disagree": 0, "too_close_to_tell": 1}, "mean_difference": -10.8, "mean_absolute_difference_as_percent_of_the_mean_size": 29.1, "mean_absolute_difference_in_changes_between_members_as_percent_of_their_mean_size": 5.3}, "ωB97M(2) against ωB97M-V": {"on_each_member's_sign": {"agree": 6, "disagree": 0}, "on_each_pair's_order": {"agree": 13, "disagree": 0, "too_close_to_tell": 2}, "mean_difference": 3.62, "mean_absolute_difference_as_percent_of_the_mean_size": 9.7, "mean_absolute_difference_in_changes_between_members_as_percent_of_their_mean_size": 4.4}, "CCSD(T) against ωB97M-V": {"on_each_member's_sign": {"agree": 6, "disagree": 0}, "on_each_pair's_order": {"agree": 13, "disagree": 0, "too_close_to_tell": 2}, "mean_difference": 7.0, "mean_absolute_difference_as_percent_of_the_mean_size": 18.9, "mean_absolute_difference_in_changes_between_members_as_percent_of_their_mean_size": 9.3}}}]}